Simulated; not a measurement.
{"series": "recombinative desorption, as the top layers change (reaction: Cl* + H* → HCl(g); crystal: Ge; face: (001)-2×1; cover of the other sites: H; site: the two atoms of one dimer)", "what_changes": "the top layers", "about": "These values are gathered from the members' own records, and the series may have further members that aren't given here. A pair of members is compared in the methods that have both. The methods disagree on it if two put it in opposite orders, each by more than any stated margin, and it's otherwise too close to tell if one is within that margin. Signs are counted likewise. A percentage is null where the mean size is within the margin. Agreement between methods doesn't show that they're right.", "quantities": [{"quantity": "the largest rise on the whole way from the reactants to the products, any desorption included, in eV", "methods_and_checks": ["Plane-wave PAW DFT on slabs in the DFT code, with no zero-point terms. A learned potential proposed the structures, r²SCAN+rVV10 converged them, and any other method is a single point on those. This sort of step missed our check against measurements. Against 6 measured barriers to the desorption of H₂ from Si, Ge and diamond, and of HCl and HBr from Ge, with zero-point terms added and the lowest of our mechanisms for each, r²SCAN+rVV10 was off by 0.33 eV on average (15% of their mean size), and too high in 4. On the same structures the error was 0.34 eV (15%) in HSE06-D3(BJ), 0.43 eV (19%) in rev-vdW-DF2, 0.49 eV (21%) in RPBE. Of 8 differences over 0.3 eV between those cases, r²SCAN+rVV10 had the right sign in 8, and was off by 0.63 eV (39%) on average. Most of the references rest on desorption peaks with an assumed prefactor, and are uncertain by about 15%. The largest misses, on diamond, are each for one mechanism. RPBE has no dispersion term, so can put a state that dispersion binds, as it does a large adsorbed molecule, far too high. The methods' agreement is therefore also counted without it. A value “on a cluster” is a hybrid's on the slab, corrected to the named method on a cluster that is cut from it, and so isn't independent of that hybrid's."], "members": [{"member": "the crystal's own, at the two atoms of one dimer (Ge–Cl and Ge–H)", "note": "No saddle was found. Its own record lists a doubt.", "r²SCAN+rVV10": 2.12, "HSE06-D3(BJ)": 2.08, "rev-vdW-DF2": 1.72, "RPBE": 1.44, "ωB97M-V on a cluster": 2.16}, {"member": "with its top layer of Si, at the two atoms of one dimer (Si–Cl and Si–H)", "note": "No saddle was found.", "r²SCAN+rVV10": 3.01, "HSE06-D3(BJ)": 2.95, "rev-vdW-DF2": 2.7, "RPBE": 2.43, "ωB97M-V on a cluster": 3.1}], "agreement": {"margin": 0.03, "all methods but RPBE and ωB97M-V on a cluster": {"on_each_member's_sign": {"agree": 2, "disagree": 0}, "on_each_pair's_order": {"agree": 1, "disagree": 0}}, "all methods": {"on_each_member's_sign": {"agree": 2, "disagree": 0}, "on_each_pair's_order": {"agree": 1, "disagree": 0}}, "HSE06-D3(BJ) against r²SCAN+rVV10": {"on_each_member's_sign": {"agree": 2, "disagree": 0}, "on_each_pair's_order": {"agree": 1, "disagree": 0}, "mean_difference": -0.05, "mean_absolute_difference_as_percent_of_the_mean_size": 1.9, "mean_absolute_difference_in_changes_between_members_as_percent_of_their_mean_size": 2.2}, "rev-vdW-DF2 against r²SCAN+rVV10": {"on_each_member's_sign": {"agree": 2, "disagree": 0}, "on_each_pair's_order": {"agree": 1, "disagree": 0}, "mean_difference": -0.355, "mean_absolute_difference_as_percent_of_the_mean_size": 13.8, "mean_absolute_difference_in_changes_between_members_as_percent_of_their_mean_size": 10.1}, "RPBE against r²SCAN+rVV10": {"on_each_member's_sign": {"agree": 2, "disagree": 0}, "on_each_pair's_order": {"agree": 1, "disagree": 0}, "mean_difference": -0.63, "mean_absolute_difference_as_percent_of_the_mean_size": 24.6, "mean_absolute_difference_in_changes_between_members_as_percent_of_their_mean_size": 11.2}, "ωB97M-V on a cluster against r²SCAN+rVV10": {"on_each_member's_sign": {"agree": 2, "disagree": 0}, "on_each_pair's_order": {"agree": 1, "disagree": 0}, "mean_difference": 0.065, "mean_absolute_difference_as_percent_of_the_mean_size": 2.5, "mean_absolute_difference_in_changes_between_members_as_percent_of_their_mean_size": 5.6}}}, {"quantity": "the reaction energy, in eV", "methods_and_checks": ["Plane-wave PAW DFT on slabs in the DFT code, with no zero-point terms. A learned potential proposed the structures, r²SCAN+rVV10 converged them, and any other method is a single point on those. This sort of step missed our check against measurements. Against 6 measured barriers to the desorption of H₂ from Si, Ge and diamond, and of HCl and HBr from Ge, with zero-point terms added and the lowest of our mechanisms for each, r²SCAN+rVV10 was off by 0.33 eV on average (15% of their mean size), and too high in 4. On the same structures the error was 0.34 eV (15%) in HSE06-D3(BJ), 0.43 eV (19%) in rev-vdW-DF2, 0.49 eV (21%) in RPBE. Of 8 differences over 0.3 eV between those cases, r²SCAN+rVV10 had the right sign in 8, and was off by 0.63 eV (39%) on average. Most of the references rest on desorption peaks with an assumed prefactor, and are uncertain by about 15%. The largest misses, on diamond, are each for one mechanism. RPBE has no dispersion term, so can put a state that dispersion binds, as it does a large adsorbed molecule, far too high. The methods' agreement is therefore also counted without it. A value “on a cluster” is a hybrid's on the slab, corrected to the named method on a cluster that is cut from it, and so isn't independent of that hybrid's."], "members": [{"member": "the crystal's own, at the two atoms of one dimer (Ge–Cl and Ge–H)", "note": "Its own record lists a doubt.", "r²SCAN+rVV10": 2.12, "HSE06-D3(BJ)": 2.08, "rev-vdW-DF2": 1.72, "RPBE": 1.44, "ωB97M-V on a cluster": 2.16}, {"member": "with its top layer of Si, at the two atoms of one dimer (Si–Cl and Si–H)", "r²SCAN+rVV10": 3.01, "HSE06-D3(BJ)": 2.95, "rev-vdW-DF2": 2.7, "RPBE": 2.43, "ωB97M-V on a cluster": 3.1}], "agreement": {"margin": 0.03, "all methods but RPBE and ωB97M-V on a cluster": {"on_each_member's_sign": {"agree": 2, "disagree": 0}, "on_each_pair's_order": {"agree": 1, "disagree": 0}}, "all methods": {"on_each_member's_sign": {"agree": 2, "disagree": 0}, "on_each_pair's_order": {"agree": 1, "disagree": 0}}, "HSE06-D3(BJ) against r²SCAN+rVV10": {"on_each_member's_sign": {"agree": 2, "disagree": 0}, "on_each_pair's_order": {"agree": 1, "disagree": 0}, "mean_difference": -0.05, "mean_absolute_difference_as_percent_of_the_mean_size": 1.9, "mean_absolute_difference_in_changes_between_members_as_percent_of_their_mean_size": 2.2}, "rev-vdW-DF2 against r²SCAN+rVV10": {"on_each_member's_sign": {"agree": 2, "disagree": 0}, "on_each_pair's_order": {"agree": 1, "disagree": 0}, "mean_difference": -0.355, "mean_absolute_difference_as_percent_of_the_mean_size": 13.8, "mean_absolute_difference_in_changes_between_members_as_percent_of_their_mean_size": 10.1}, "RPBE against r²SCAN+rVV10": {"on_each_member's_sign": {"agree": 2, "disagree": 0}, "on_each_pair's_order": {"agree": 1, "disagree": 0}, "mean_difference": -0.63, "mean_absolute_difference_as_percent_of_the_mean_size": 24.6, "mean_absolute_difference_in_changes_between_members_as_percent_of_their_mean_size": 11.2}, "ωB97M-V on a cluster against r²SCAN+rVV10": {"on_each_member's_sign": {"agree": 2, "disagree": 0}, "on_each_pair's_order": {"agree": 1, "disagree": 0}, "mean_difference": 0.065, "mean_absolute_difference_as_percent_of_the_mean_size": 2.5, "mean_absolute_difference_in_changes_between_members_as_percent_of_their_mean_size": 5.6}}}]}